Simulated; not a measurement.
{"formula": "Na4In3AlS8", "space_group": "R-3m", "property": "band gap", "method": {"name": "HSE06, without phonons or spin–orbit coupling, but for the values that name the coupling", "program": "dft", "known_error": "In our tests on 150 semiconductors to which it gave 1 to 4 eV, HSE06 missed the measured gap by 0.3 eV on average, and was up to about 1 eV too narrow in ionic ones."}, "notes": ["Whether the gap is direct is left open, since the calculated cell is nearly 4 copies of a smaller one, whose bands it folds together."], "values": {"band_gap_eV": 2.73, "gap_type": null, "least_direct_gap_eV": null, "band_gap_with_spin_orbit_eV": 2.73}, "structure": {"cell": {"a": 7.523, "c": 19.838}, "sites": [["Na", "3a", 0, 0, 0], ["Na", "9e", 0.5, 0, 0], ["In", "9d", 0.5, 0, 0.5], ["Al", "3b", 0, 0, 0.5], ["S", "6c", 0, 0, 0.2403], ["S", "18h", 0.1583, 0.8417, 0.5711]], "relaxed_in": "r²SCAN", "starting_structure": "a calculated one from the Alexandria database"}, "ground_state": {"method": "r²SCAN", "program": "dft", "energy_above_hull_meV_per_atom": 26, "band_gap_eV": 2.24, "magnetic_order": "none"}, "notes_on_the_results": {"notes": ["Spin–orbit coupling doesn't change the gap in r²SCAN on this structure, and so is taken not to change HSE06's."]}, "run_times": {"this_property": ["HSE06 single point with band energies (16 atoms, 3×3×3 k-mesh, bands at 4 k-points): 14 s on 16 vCPUs (Intel Xeon).", "r²SCAN+SOC single point with band energies (16 atoms, 3×3×3 k-mesh, with a search for the band edges over many further k-points): 5 s on 16 vCPUs (Intel Xeon).", "Together these used 5.1 vCPU-minutes.", "Of these, the runs added for a study of the band edges with spin–orbit coupling (methods run: r²SCAN+SOC) used 80 vCPU-seconds.", "A calculation may also rest on runs that weren't added for it."]}}